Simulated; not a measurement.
{"material": "monolayer SnSe on TiSe₂", "family": "contacts to monolayer semiconductors", "design": {"channel": "SnSe", "contact": "TiSe2", "face": null}, "system": "monolayer SnSe on TiSe₂", "channel": "SnSe", "contact": "TiSe₂", "contact_structure": "1T", "contact_face": "(0001)", "method": "One unstrained sheet on a slab of the contact, relaxed in r²SCAN+rVV10 by our DFT code, with 0.1 eV of Gaussian smearing, from a structure that the learned potential PET-MAD had chosen and relaxed. The free sheet's HSE06 band edges, with spin–orbit shifts from r²SCAN in VASP, are placed by the electrostatic potential at the sheet's innermost atoms. The values are the cells' weighted mean.", "check_against_measurements": {"summary": "Against published spectra of 18 monolayers on clean conductors (such as those of Bruix et al.), hole barriers were 0.20 eV off (root mean square, and 0.64 at worst), and the change from one channel to another 0.13 eV off, while three monolayer transistors' electron barriers (Xing et al. and Liu et al.) were 0.16 to 0.63 eV under the calculated ones. The change from one contact to another is much less sure: in those spectra it was 0.23 eV off, no better than predicting no change (0.20), and in devices, mostly of thicker flakes that were calculated as one sheet, it was 0.34 eV off against 0.42, a gain that rests on one laboratory's series, with only 5 of 14 large calculated changes measured at half their size or more. One more measured contact gave no result, as its relaxation didn't settle. A later comparison, with one spectrum each of MoSSe, WSSe, PtTe₂, phosphorene, arsenene and PbI₂ (such as that of Sakano et al.), was worse: their hole barriers were 0.38 eV off (0.73 for phosphorene), and a change of channel 0.41 eV, against 0.73 for predicting none. Beyond those, only the dichalcogenides of Mo and W, PtSe₂, InSe and GaSe were compared. The other properties, the metallic compounds and most of the other contacts weren't.", "properties": {"electron barrier": {"bar": "missed, with an error of 0.23 eV in a change of contact in spectra, against 0.20 for predicting no change, though it met the bar in devices and, over all the spectra, for a change of channel", "least_change_taken_as_resolved": "0.45 eV"}, "hole barrier": {"bar": "missed, with an error of 0.23 eV in a change of contact in spectra, against 0.20 for predicting no change, though it met the bar in devices and, over all the spectra, for a change of channel", "least_change_taken_as_resolved": "0.45 eV"}}, "failed": {"a barrier's change between two contacts, against spectra": "an error in a change of 0.23 eV, against a bar of 0.40 and 0.20 for predicting no change, though it beat that against devices"}}, "limits": "This is an ideal, clean and static contact to an undoped sheet, unlike a metal that is evaporated straight onto one. The free sheet's edges are moved rigidly, which leaves out the contact's screening of the gap and the mixing of their states. Barriers read from transistors can be far lower. Only pure Fe, Co and Ni have spin, and no charge density wave is looked for, though a contact's free top layer can relax into one. The sheet can shift one thin slab's work function by up to about 0.3 eV.", "definitions": "The electron barrier is the sheet's conduction edge less the Fermi level, and the hole barrier the Fermi level less its valence edge. The spacing is between the two facing planes of atoms. The work of separation parts the two without letting either relax.", "free_sheet": {"structure": "puckered", "lattice_A": [4.163, 4.5], "ionisation_energy_eV": 4.752, "electron_affinity_eV": 3.206}, "values": {"electron_barrier_eV": 1.526, "hole_barrier_eV": 0.019, "work_function_of_slab_underside_eV": 5.516, "vacuum_level_change_on_adding_sheet_eV": -0.665, "rigid_work_of_separation_J_per_m2": 0.393, "spacing_between_outer_planes_A": 3.099}, "cells": [{"contact_thickness": "2 layers", "contact_strains": [0.0095, -0.005], "area_A2": 131.15, "weight": 1, "values": {"electron_barrier_eV": 1.526, "hole_barrier_eV": 0.019, "work_function_of_slab_underside_eV": 5.516, "vacuum_level_change_on_adding_sheet_eV": -0.665, "rigid_work_of_separation_J_per_m2": 0.393, "spacing_between_outer_planes_A": 3.099}, "largest_force_eV_per_A": 0.031, "structure_from_learned_potential": {"cell_A": [[-8.326, 4.5, 0.0], [-4.163, -13.501, 0.0], [0.0, 0.0, 29.213]], "symbols": ["Sn", "Sn", "Se", "Se", "Sn", "Sn", "Se", "Se", "Sn", "Sn", "Se", "Se", "Sn", "Sn", "Se", "Se", "Sn", "Sn", "Se", "Se", "Sn", "Sn", "Se", "Se", "Sn", "Sn", "Se", "Se", "Se", "Se", "Se", "Se", "Se", "Se", "Se", "Se", "Se", "Se", "Se", "Se", "Ti", "Ti", "Ti", "Ti", "Ti", "Ti", "Ti", "Ti", "Ti", "Ti", "Ti", "Ti", "Se", "Se", "Se", "Se", "Se", "Se", "Se", "Se", "Se", "Se", "Se", "Se", "Se", "Se", "Se", "Se", "Se", "Se", "Se", "Se", "Se", "Se", "Se", "Se", "Ti", "Ti", "Ti", "Ti", "Ti", "Ti", "Ti", "Ti", "Ti", "Ti", "Ti", "Ti", "Se", "Se", "Se", "Se", "Se", "Se", "Se", "Se", "Se", "Se", "Se", "Se"], "positions_A": [[-14.653, -4.723, 19.29], [-12.571, -2.431, 22.201], [-14.649, -4.314, 21.992], [-12.57, -2.094, 19.517], [-14.653, -0.203, 19.298], [-12.573, 2.074, 22.201], [-14.649, 0.189, 21.999], [-12.558, 2.423, 19.522], [-14.646, 4.291, 19.291], [-12.571, 6.574, 22.203], [-14.646, 4.688, 21.998], [-12.568, 6.907, 19.519], [-10.477, -4.695, 19.303], [-8.407, -2.425, 22.209], [-10.481, -4.312, 22.009], [-8.398, -2.088, 19.528], [-10.497, -0.226, 19.295], [-8.408, 2.069, 22.196], [-10.488, 0.186, 21.992], [-8.405, 2.411, 19.514], [-10.48, 4.309, 19.303], [-8.409, 6.574, 22.213], [-10.484, 4.69, 22.008], [-8.393, 6.921, 19.534], [-6.333, 4.284, 19.3], [-4.245, 6.573, 22.192], [-6.324, 4.688, 21.997], [-4.237, 6.915, 19.511], [0.028, 0.002, 16.167], [-5.874, 1.878, 16.163], [-3.442, -0.746, 16.153], [-1.012, -3.378, 16.15], [-6.902, -1.496, 16.154], [-4.479, -4.128, 16.163], [-2.053, -6.745, 16.168], [-7.952, -4.869, 16.162], [-5.527, -7.498, 16.156], [-3.09, -10.122, 16.153], [-8.988, -8.256, 16.158], [-6.558, -10.872, 16.165], [-1.467, -1.389, 14.63], [-7.371, 0.492, 14.624], [-4.94, -2.142, 14.625], [-2.512, -4.766, 14.622], [-8.414, -2.885, 14.628], [-5.978, -5.514, 14.627], [-3.556, -8.13, 14.633], [-9.448, -6.265, 14.632], [-7.024, -8.887, 14.623], [-4.596, -11.515, 14.627], [-10.491, -9.641, 14.626], [-3.905, 1.246, 14.632], [-7.847, 2.502, 13.11], [-5.413, -0.124, 13.116], [-2.988, -2.75, 13.114], [-8.885, -0.879, 13.111], [-6.458, -3.502, 13.116], [-4.031, -6.128, 13.109], [-9.926, -4.25, 13.12], [-7.501, -6.875, 13.113], [-5.067, -9.502, 13.117], [-10.967, -7.626, 13.118], [-8.54, -10.254, 13.11], [-1.947, 0.626, 13.118], [0.0, 0.0, 10.042], [-5.898, 1.875, 10.042], [-3.469, -0.75, 10.042], [-1.041, -3.375, 10.042], [-6.939, -1.5, 10.042], [-4.51, -4.125, 10.042], [-2.082, -6.75, 10.042], [-7.979, -4.875, 10.042], [-5.551, -7.5, 10.042], [-3.122, -10.126, 10.042], [-9.02, -8.25, 10.042], [-6.592, -10.876, 10.042], [-1.503, -1.375, 8.517], [-7.401, 0.5, 8.517], [-4.973, -2.125, 8.517], [-2.544, -4.75, 8.517], [-8.442, -2.875, 8.517], [-6.013, -5.5, 8.517], [-3.585, -8.126, 8.517], [-9.483, -6.25, 8.517], [-7.054, -8.876, 8.517], [-4.626, -11.501, 8.517], [-10.524, -9.626, 8.517], [-3.932, 1.25, 8.517], [-7.864, 2.5, 7.0], [-5.435, -0.125, 7.0], [-3.007, -2.75, 7.0], [-8.904, -0.875, 7.0], [-6.476, -3.5, 7.0], [-4.048, -6.125, 7.0], [-9.945, -4.25, 7.0], [-7.517, -6.875, 7.0], [-5.088, -9.5, 7.0], [-10.986, -7.625, 7.0], [-8.558, -10.251, 7.0], [-1.966, 0.625, 7.0]]}, "structure_after_dft": {"cell_A": [[-8.326, 4.5, 0.0], [-4.163, -13.501, 0.0], [0.0, 0.0, 29.213]], "symbols": ["Sn", "Sn", "Se", "Se", "Sn", "Sn", "Se", "Se", "Sn", "Sn", "Se", "Se", "Sn", "Sn", "Se", "Se", "Sn", "Sn", "Se", "Se", "Sn", "Sn", "Se", "Se", "Sn", "Sn", "Se", "Se", "Se", "Se", "Se", "Se", "Se", "Se", "Se", "Se", "Se", "Se", "Se", "Se", "Ti", "Ti", "Ti", "Ti", "Ti", "Ti", "Ti", "Ti", "Ti", "Ti", "Ti", "Ti", "Se", "Se", "Se", "Se", "Se", "Se", "Se", "Se", "Se", "Se", "Se", "Se", "Se", "Se", "Se", "Se", "Se", "Se", "Se", "Se", "Se", "Se", "Se", "Se", "Ti", "Ti", "Ti", "Ti", "Ti", "Ti", "Ti", "Ti", "Ti", "Ti", "Ti", "Ti", "Se", "Se", "Se", "Se", "Se", "Se", "Se", "Se", "Se", "Se", "Se", "Se"], "positions_A": [[-14.637, -4.692, 19.262], [-12.56, -2.431, 22.14], [-14.638, -4.309, 21.971], [-12.562, -2.074, 19.465], [-14.638, -0.153, 19.261], [-12.549, 2.073, 22.171], [-14.629, 0.192, 21.969], [-12.54, 2.431, 19.497], [-14.627, 4.312, 19.254], [-12.558, 6.569, 22.153], [-14.639, 4.694, 21.961], [-12.561, 6.925, 19.481], [-10.459, -4.674, 19.245], [-8.39, -2.43, 22.172], [-10.473, -4.305, 21.952], [-8.389, -2.073, 19.501], [-10.483, -0.179, 19.271], [-8.394, 2.071, 22.139], [-10.47, 0.19, 21.98], [-8.39, 2.429, 19.462], [-10.464, 4.339, 19.25], [-8.386, 6.573, 22.177], [-10.468, 4.694, 21.956], [-8.38, 6.93, 19.506], [-6.32, 4.339, 19.27], [-4.226, 6.573, 22.153], [-6.303, 4.69, 21.98], [-4.218, 6.933, 19.477], [0.021, -0.009, 16.168], [-5.886, 1.872, 16.164], [-3.445, -0.753, 16.157], [-1.018, -3.386, 16.15], [-6.91, -1.508, 16.161], [-4.486, -4.14, 16.164], [-2.067, -6.756, 16.171], [-7.96, -4.88, 16.163], [-5.535, -7.506, 16.152], [-3.093, -10.131, 16.153], [-8.994, -8.266, 16.154], [-6.569, -10.882, 16.168], [-1.484, -1.382, 14.628], [-7.38, 0.499, 14.624], [-4.954, -2.138, 14.635], [-2.523, -4.756, 14.613], [-8.431, -2.881, 14.64], [-5.996, -5.504, 14.622], [-3.568, -8.125, 14.63], [-9.462, -6.262, 14.629], [-7.03, -8.88, 14.614], [-4.612, -11.511, 14.637], [-10.505, -9.63, 14.615], [-3.919, 1.248, 14.637], [-7.856, 2.491, 13.113], [-5.424, -0.137, 13.124], [-3.0, -2.76, 13.116], [-8.893, -0.892, 13.119], [-6.468, -3.509, 13.123], [-4.038, -6.136, 13.114], [-9.935, -4.259, 13.125], [-7.509, -6.884, 13.113], [-5.077, -9.516, 13.12], [-10.979, -7.636, 13.118], [-8.548, -10.266, 13.115], [-1.958, 0.617, 13.125], [0.0, 0.0, 10.065], [-5.898, 1.875, 10.065], [-3.469, -0.75, 10.065], [-1.041, -3.375, 10.065], [-6.939, -1.5, 10.065], [-4.51, -4.125, 10.065], [-2.082, -6.75, 10.065], [-7.979, -4.875, 10.065], [-5.551, -7.5, 10.065], [-3.122, -10.126, 10.065], [-9.02, -8.25, 10.065], [-6.592, -10.876, 10.065], [-1.503, -1.375, 8.55], [-7.401, 0.5, 8.55], [-4.973, -2.125, 8.55], [-2.544, -4.75, 8.55], [-8.442, -2.875, 8.55], [-6.013, -5.5, 8.55], [-3.585, -8.126, 8.55], [-9.483, -6.25, 8.55], [-7.054, -8.876, 8.55], [-4.626, -11.501, 8.55], [-10.524, -9.626, 8.55], [-3.932, 1.25, 8.55], [-7.864, 2.5, 7.026], [-5.435, -0.125, 7.026], [-3.007, -2.75, 7.026], [-8.904, -0.875, 7.026], [-6.476, -3.5, 7.026], [-4.048, -6.125, 7.026], [-9.945, -4.25, 7.026], [-7.517, -6.875, 7.026], [-5.088, -9.5, 7.026], [-10.986, -7.625, 7.026], [-8.558, -10.251, 7.026], [-1.966, 0.625, 7.026]]}}], "notes_on_the_results": {"notes": ["in the slab's own method the sheet's valence edge lies at +0.08 eV from the Fermi level, so with 0.1 eV of smearing holes enter that band and hold the Fermi level there; the hole barrier uses HSE06's edge with its spin–orbit shift, which lies at −0.10 eV from that one"]}, "run_times": ["starting structure from the learned potential PET-MAD (100 atoms): 54 s on 16 vCPUs (AMD EPYC).", "r²SCAN+rVV10 relaxation in our DFT code (100 atoms): 264 s on 60 vCPUs (AMD EPYC).", "r²SCAN+rVV10 single point in our DFT code (100 atoms): 149 s on 60 vCPUs (AMD EPYC).", "r²SCAN+rVV10 single points on the whole and its two parts in our DFT code (100 atoms): 174 s on 60 vCPUs (AMD EPYC)."]}